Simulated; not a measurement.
{"formula": "Ti3Mn", "space_group": "P4/mmm", "property": "orbital make-up of the electronic states", "method": {"name": "r²SCAN, with Löwdin's projections of the states", "program": "our DFT code", "known_error": "In our tests on 61 crystals, our DFT code and VASP agreed within 0.05 eV on a centre and 1 point on a share nine times in ten, but another choice of orbitals often changes a share by 10 to 60% of itself, and typically moves a centre by 0.1 eV, or by 0.3 for an early metal's d and 0.7 for a metal's p."}, "notes": ["Our DFT code projects the states on free atoms' orbitals, made orthogonal by Löwdin's method, and our own script averages over energy, so counts and shares are approximate.", "A shell's centre is the mean energy of the middle 80% of its filled states, over all its element's atoms, and its marks are the means around their 10% and 90% points. Its count includes its share of the bonds, so a formally empty shell has one too.", "Energies are from the Fermi level, and states are counted down to −12 eV, or −17 for Ti 3d. A shell may have gaps between its marks, so its centre is a mean and needn't be a level. Weight in a distant band can pull a mark far out, and the centre too.", "Densities of states are of both spins, and are converged to about 5%, except beside narrow peaks and in dips. Those at the Fermi level are averaged over about 0.1 eV, so beside a steep edge they take in its tail.", "The rest of the states lies in shells that aren't named, such as most elements' outer s, or in no orbital, as between the atoms. Most metals' empty p shells aren't projected on, so their neighbours' counts and shares take in part of that weight.", "The remaining notes are on the crystal's structure and ground state.", "r²SCAN can give a metal moments that are too large, or that the real one lacks, and can choose the wrong order."], "values": {"filled_shells": {"Ti 3d": {"electrons_per_atom": 3.0, "centre_eV": -1.36, "lower_mark_eV": -2.8, "upper_mark_eV": -0.3}, "Mn 3d": {"electrons_per_atom": 6.1, "centre_eV": -1.39, "lower_mark_eV": -2.7, "upper_mark_eV": -0.4}}, "states_at_the_fermi_level_per_eV_per_atom": 0.84, "mean_states_per_eV_per_atom_in_ranges_from_the_fermi_level": {"−1.5 to 0 eV": 1.62, "−0.3 to 0 eV": 1.17, "0 to 0.3 eV": 0.76, "0 to 1.5 eV": 0.83}, "shares_at_the_fermi_level_percent": {"Ti 3d": 67, "Mn 3d": 13, "the rest": 19}, "states_at_the_fermi_level_per_eV_per_atom_of_its_element": {"Ti 3d": 0.76, "Mn 3d": 0.45}}, "structure": {"cell": {"a": 3.004, "c": 6.772}, "sites": [["Ti", "1a", 0, 0, 0], ["Ti", "2h", 0.5, 0.5, 0.2907], ["Mn", "1b", 0, 0, 0.5]], "relaxed_in": "r²SCAN", "starting_structure": "a calculated one from the Alexandria database"}, "ground_state": {"method": "r²SCAN", "program": "our DFT code", "energy_above_hull_meV_per_atom": 49, "magnetic_order": "antiferromagnetic"}, "notes_on_the_results": {"notes": ["Within 1.5 eV of the Fermi level the density of states, per eV and atom and averaged over about 0.1 eV, is highest (1.94) at −1.05 eV. It stays above half of that from −2.83 to −0.08 eV, which reaches beyond those 1.5 eV. Within 1.5 eV of the Fermi level it is lowest (0.57) at +0.95 eV.", "The remaining notes are on the crystal's structure and ground state.", "Another structure of this formula, one from Alexandria in space group Immm, lies 47 meV per atom below the crystal."]}, "run_times": {"this_property": ["Our DFT code, r²SCAN single point with density of states (8 atoms, 486 k-points, 2,560-point k-mesh for the density of states, spin-polarised): 20 s on 16 vCPUs (AMD EPYC)."]}}